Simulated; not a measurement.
{"formula": "Sr3Cu2Sc2O5S2", "space_group": "I4/mmm", "property": "the band gap in LAK, TASK, mTASK or HLE17, semilocal stand-ins for a hybrid", "method": {"name": "a meta-GGA made for gaps, starting from the crystal as relaxed in r²SCAN", "program": "VASP 6.6.1", "settings": {"functional": "LAK"}, "run_in": "LAK", "in_general": "Each meta-GGA is self-consistent on the ground state's structure and magnetic order, without spin–orbit coupling. In our tests against measured gaps, mean errors for s–p semiconductors and wide-gap insulators were: TASK +0.1 and −0.5 eV, mTASK +0.4 and +0.5, LAK −0.2 and −2.4, HLE17 −0.3 and −1.7, and r²SCAN −0.6 and −2.5. All were low for oxides with empty d shells, and TASK averaged −0.7 in oxides and fluorides. VASP gives the levels, and our own scripts find the band edges. Any check in GPAW calls Libxc through a wrapper of our own for LAK and HLE17, and makes some of its PAW files afresh."}, "values": {"band_gap_in_LAK_in_eV": 2.57, "excess_of_the_least_direct_gap_over_the_band_gap_in_LAK_in_eV": 0}, "structure": {"cell": {"a": 4.068, "c": 25.936}, "sites": [["Sr", "2a", 0, 0, 0], ["Sr", "4e", 0, 0, 0.1445], ["Cu", "4d", 0, 0.5, 0.25], ["Sc", "4e", 0, 0, 0.4237], ["O", "2b", 0, 0, 0.5], ["O", "8g", 0, 0.5, 0.0864], ["S", "4e", 0, 0, 0.3009]], "relaxed_in": "r²SCAN", "starting_structure": "a measured one from the Crystallography Open Database"}, "notes_on_the_results": {"notes": ["Band gap in LAK, by VASP, on the structure that r²SCAN gave: 2.57 eV, direct, at Γ.", "Band gap in r²SCAN itself, by our DFT code in the ground state: 2.26 eV, direct, at Γ."]}, "run_times": {"this_calculation": ["VASP, LAK ground state and band-edge search (14 atoms, 49 k-points): 5.2 min on 16 vCPUs (Intel Xeon)."]}}